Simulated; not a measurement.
{"formula": "Sc2TiZn6", "space_group": "P6/mmm", "property": "orbital make-up of the electronic states", "method": {"name": "r²SCAN, with Löwdin's projections of the states", "program": "our DFT code", "known_error": "In our tests on 61 crystals, our DFT code and VASP agreed within 0.05 eV on a centre and 1 point on a share nine times in ten, but another choice of orbitals often changes a share by 10 to 60% of itself, and typically moves a centre by 0.1 eV, or by 0.3 for an early metal's d and 0.7 for a metal's p."}, "notes": ["Our DFT code projects the states on free atoms' orbitals, made orthogonal by Löwdin's method, and our own script averages over energy, so counts and shares are approximate.", "A shell's centre is the mean energy of the middle 80% of its filled states, over all its element's atoms, and its marks are the means around their 10% and 90% points. Its count includes its share of the bonds, so a formally empty shell has one too.", "In our tests against measurement (in arXiv:1505.05245 and arXiv:2007.11150), r²SCAN put the d states of Zn and Cd 1.6 to 3.2 eV too high.", "Energies are from the Fermi level, and states are counted down to −17 eV. A shell may have gaps between its marks, so its centre is a mean and needn't be a level. Weight in a distant band can pull a mark far out, and the centre too.", "Densities of states are of both spins, and are converged to about 5%, except beside narrow peaks and in dips. Those at the Fermi level are averaged over about 0.1 eV, so beside a steep edge they take in its tail.", "The rest of the states lies in shells that aren't named, such as most elements' outer s, or in no orbital, as between the atoms. Most metals' empty p shells aren't projected on, so their neighbours' counts and shares take in part of that weight.", "The d shell of Sc is wide enough to take in part of the neighbours' states, so its weight in the filled states and at the Fermi level can be too high.", "The remaining notes are on the crystal's structure and ground state.", "r²SCAN can give a metal moments that are too large, or that the real one lacks, and can choose the wrong order."], "values": {"filled_shells": {"Sc 3d": {"electrons_per_atom": 2.2, "centre_eV": -1.78, "lower_mark_eV": -5.5, "upper_mark_eV": -0.3}, "Ti 3d": {"electrons_per_atom": 3.2, "centre_eV": -1.37, "lower_mark_eV": -4.5, "upper_mark_eV": -0.3}, "Zn 3d": {"electrons_per_atom": 9.9, "centre_eV": -7.39, "lower_mark_eV": -7.9, "upper_mark_eV": -6.9}}, "states_at_the_fermi_level_per_eV_per_atom": 0.53, "mean_states_per_eV_per_atom_in_ranges_from_the_fermi_level": {"−1.5 to 0 eV": 0.61, "−0.3 to 0 eV": 0.46, "0 to 0.3 eV": 0.63, "0 to 1.5 eV": 0.64}, "shares_at_the_fermi_level_percent": {"Sc 3d": 46, "Ti 3d": 25, "Zn 3d": 2, "the rest": 27}, "states_at_the_fermi_level_per_eV_per_atom_of_its_element": {"Sc 3d": 1.1, "Ti 3d": 1.18, "Zn 3d": 0.015}}, "structure": {"cell": {"a": 7.432, "c": 3.072}, "sites": [["Sc", "2c", "1/3", "2/3", 0], ["Ti", "1a", 0, 0, 0], ["Zn", "6k", 0.3297, 0, 0.5]], "relaxed_in": "r²SCAN", "starting_structure": "a calculated one from the Alexandria database"}, "ground_state": {"method": "r²SCAN", "program": "our DFT code", "energy_above_hull_meV_per_atom": 30, "magnetic_order": "ferromagnetic"}, "notes_on_the_results": {"notes": ["Within 1.5 eV of the Fermi level the density of states, per eV and atom and averaged over about 0.1 eV, is highest (0.85) at −0.90 eV. Within 1.5 eV of the Fermi level it is lowest (0.43) at −0.25 eV."]}, "run_times": {"this_property": ["Our DFT code, r²SCAN single point with density of states, 2 runs (9 atoms, 2,100-point k-mesh for the density of states, spin-polarised): 31 s (432 k-points) and 51 s (1,377 k-points) on 16 vCPUs (AMD EPYC)."]}}